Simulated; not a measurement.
{"formula": "B4C", "space_group": "Cm", "property": "relaxed structure and ground state", "method": {"name": "r²SCAN+D3", "program": "dft", "in_general": "The crystal is relaxed with density functional theory in a plane-wave PAW code, using r²SCAN+D3, with spin. That is r²SCAN, a meta-GGA functional, with the D3(BJ) correction for dispersion forces. DFT starts from a learned potential's guess (PET-MAD or PET-OMat) where that lies near the starting structure, and from the starting structure too where the guess goes far. A few collinear magnetic orders are tried wherever a moment survives, and the relaxation keeps the starting symmetry unless such an order lowers it. All this is at 0 K, for perfectly ordered crystals, without zero-point energy, spin–orbit coupling or a Hubbard U. D3 adds an attraction between pairs of atoms, whose strength goes by their elements and their numbers of neighbours. It is used with Becke–Johnson damping and without its three-body term. D4 has one, but its pair terms differ too, since they depend on charges and have other fitted numbers. In the binding between layers, chains or molecules, that difference outweighed the triples in about half of 38 crystals that we compared. For some elements the pairs' strength can change abruptly with the number of neighbours, which put steps of up to 75 meV per atom in the energies of their measured crystals as we scaled the cells. Such steps turned up with Cr, Mn, Fe, Co, Ni, Ge, Mo, Tc, Ru, Pd, In, Sn, W, Re, Tl and Pb, though seldom with some of them.", "caveats": ["Real boron carbide has mostly B₁₁C icosahedra and C–B–C chains, and is rhombohedral because the C takes different places in different icosahedra. In this ordered monoclinic model it always takes the same."]}, "values": {"volume_Å3_per_atom": 7.16, "density_g_per_cm3": 2.56, "formation_energy_eV_per_atom": -0.127, "band_gap_eV": 3.21, "least_direct_gap_eV": 3.49, "magnetic_order": "none"}, "structure": {"cell": {"a": 8.728, "b": 5.579, "c": 5.03, "beta": 118.77}, "sites": [["B", "2a", 0, 0, 0], ["B", "2a", 0.1851, 0, 0.6569], ["B", "2a", 0.3833, 0, 0.6312], ["B", "2a", 0.6939, 0, 0.8082], ["B", "4b", 0.0247, 0.1625, 0.3242], ["B", "4b", 0.1327, 0.2568, 0.1185], ["B", "4b", 0.2508, 0.2544, 0.5142], ["B", "4b", 0.3566, 0.161, 0.3039], ["C", "2a", 0.1965, 0, 0.9944], ["C", "2a", 0.5726, 0, 0.9233], ["C", "2a", 0.8179, 0, 0.7008]], "relaxed_in": "r²SCAN+D3", "starting_structure": "a calculated one from the Materials Project", "before_relaxation": {"space_group": "Cm", "cell": {"a": 8.755, "b": 5.594, "c": 5.046, "beta": 118.8}, "sites": [["B", "2a", 0, 0, 0], ["B", "2a", 0.1852, 0, 0.6566], ["B", "2a", 0.3833, 0, 0.631], ["B", "2a", 0.6939, 0, 0.8082], ["B", "4b", 0.0248, 0.1625, 0.3239], ["B", "4b", 0.1327, 0.2569, 0.1184], ["B", "4b", 0.2509, 0.2544, 0.5141], ["B", "4b", 0.3566, 0.161, 0.3039], ["C", "2a", 0.1964, 0, 0.9943], ["C", "2a", 0.5729, 0, 0.9228], ["C", "2a", 0.8176, 0, 0.7012]]}}, "notes_on_the_results": {"notes": ["Relaxed B₄C: space group Cm, 15 atoms in the primitive cell, 7.16 Å³ per atom, 2.56 g/cm³", "Neighbours: B1 and B6 have 2 C at 1.58 to 1.76 Å and 4 B at 1.75 to 1.79 Å. B2, B3 and B7 have 1 C at 1.60 to 1.65 Å and 5 B at 1.74 to 1.82 Å. B4 has 2 C at 1.42 and 1.43 Å (179° apart). B5 has 6 B at 1.73 to 1.82 Å. B8 has 5 B at 1.73 to 1.80 Å and 1 C at 1.76 Å. C1 has 6 B (1 at 1.65, 1 at 1.73 and 4 at 1.76 Å). C2 and C3 have 4 B at 1.42 to 1.61 Å.", "Formation energy: −0.127 eV per atom, from α-rhombohedral B (space group R-3m) and graphite (space group P6_3/mmc).", "Magnetism: no moments survive from a start with parallel spins.", "Band gap (r²SCAN+D3): 3.21 eV, indirect, from the zone-boundary point k = (1, 0, 0) to the zone-boundary point k = (0, 0, 0.5). The least direct gap is 3.49 eV, at the zone-boundary point k = (0, 0, 0.5). Here k is in the reciprocal axes of the conventional cell."]}, "run_times": {"this_calculation": ["The learned potential PET-MAD, first guess at the structure, which DFT may not use (15 atoms): 10 s on 4 vCPUs (AMD EPYC).", "r²SCAN+D3 single point (15 atoms, 80 k-points, spin-polarised): 19 s on 4 vCPUs (Intel Xeon).", "r²SCAN+D3 single point (15 atoms, 392 k-points): 4 s on 16 vCPUs (Intel Xeon).", "r²SCAN+D3 relaxation (15 atoms, 80 k-points, 7 steps): 22 s on 4 vCPUs (Intel Xeon).", "r²SCAN+D3 single point with band energies (15 atoms, 80 k-points, bands at 151 k-points): 4 s on 16 vCPUs (Intel Xeon).", "r²SCAN+D3 single point with band energies (15 atoms, 80 k-points, bands at 22 k-points): 5 s on 4 vCPUs (Intel Xeon).", "s-dftd3, D3 dispersion energies at several volumes (15 atoms): 1 s on 4 vCPUs (AMD EPYC).", "Together these used 5.9 vCPU-minutes."]}}